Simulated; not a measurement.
{"formula": "Rb3CrCl6", "space_group": "R-3c", "property": "lattice thermal conductivity", "of": {"temperature_K": 600}, "method": {"name": "the phonons' Boltzmann equation with three-phonon, four-phonon and isotope scattering but none by spins, and wave-like tunnelling between branches, on forces from r²SCAN+U+rVV10", "program": "The DFT code, phono3py 4.13 and FourPhonon 1.3, with our own scripts for the force constants", "known_error": "In our tests near 300 K, some in PBEsol, crystals that were too anharmonic for this method or had imaginary modes came out at 0.3 to 4 times the measured value."}, "notes": ["The crystal is taken as perfectly ordered, and any mixing of its elements on one kind of site, as in a solid solution, would usually lower the conductivity, and greatly if their masses differ widely.", "The forces are those of the ferromagnetic state that was calculated, at 0 K. Heat that the spins carry is left out, and so is their scattering of phonons. That scattering would lower the lattice's part, above all where the spins are disordered. In our test at 300 K, MnF₂, MnO and MnTe, and NiO and Fe₂O₃ with a U, came out at 0.7 to 1.4 times their measured conductivities, but Cr₂O₃ at 3.4 times.", "Wavevectors q are in the reciprocal axes of the conventional cell.", "The remaining notes are on the crystal's structure and ground state.", "In our tests on five chlorides and bromides, the gap in r²SCAN with a U was up to 1.5 eV too narrow.", "r²SCAN+U+rVV10 can choose the wrong magnetic order, or give one to a crystal that really has none."], "caution": "Some of these results are doubtful; see the notes after them.", "structure": {"cell": {"a": 12.003, "c": 14.737}, "sites": [["Rb", "18e", 0.3579, 0, 0.25], ["Cr", "6b", 0, 0, 0], ["Cl", "36f", 0.0166, 0.1683, 0.4059]], "relaxed_in": "r²SCAN+U+rVV10 (U = 1 eV on Cr)", "starting_structure": "a guess, made by putting other elements into another crystal's structure, and relaxing or resizing it with learned potentials"}, "values": {"conductivity_W_per_m_K": null}, "ground_state": {"method": "r²SCAN+U+rVV10", "program": "dft", "energy_above_hull_meV_per_atom": 9, "magnetic_order": "ferromagnetic", "kind_of_order_is_decided_in_this_method": false}, "notes_on_the_results": {"notes": ["The conductivity isn't settled, since in displacements as large as thermal motion's at 600 K the cubic forces are 32.8% of the harmonic ones, and we trust force constants of the lattice at rest only up to 30%. The fitted force constants give no imaginary phonon.", "Its phonons' widths are on average 10.9% of their frequencies, where we trust this perturbation theory only up to 8%. Without four-phonon scattering, whose calculated rates are unsure once they are so high, the mean width would be 7.0%. The solution itself came to 0.45 W/(m K), as a mean over directions. That and the figures below may be far off, and count as no values. In our tests, crystals that were too anharmonic mostly came out at 0.4 to 0.9 times their measured conductivities, but CuI at 4 times. The force constants were fitted to the forces in 70 randomly displaced supercells, with Born charges found by perturbation theory with PBEsol+U, on the crystal as relaxed in that, with a U of 2.8 eV on Cr.", "By direction, the solution came to 0.51 W/(m K) in the plane of a and b, and 0.34 along c.", "The heat capacity is 1.33 MJ/(m³ K). In displacements as large as classical thermal motion's, the cubic forces are 33% of the harmonic ones. The strongest bonds set that figure, which says little of a loosely held atom. Over all the modes, most of which carry little heat, the phonons' widths are on average 10.9% of their frequencies, and would be 7.0% without four-phonon scattering. Four-phonon collisions make 18% of the scattering of those that carry the heat.", "Half of the heat is carried by phonons below 24 cm⁻¹, and nine tenths below 66, in a spectrum that reaches 331 and whose widest gap runs from 232 to 281. Half is carried by free paths of over 8.0 nm, in modes that hold 0.56% of the heat capacity. Half is carried by phonons that are faster than 1.6 km/s, and half by those that live longer than 4.4 ps. These medians follow whichever modes still carry the heat, so more scattering can raise them.", "By frequency, in steps of 10 cm⁻¹ from zero, the shares of the heat are 8, 24, 34, 9, 9, 4, 3, 2, 2 and 1%, with 4% above 100. By branch, counted from the lowest at each wavevector, the first 6 carry 26, 23, 27, 6, 2 and 1%, and the other 54 together 15%.", "These are the 8 modes with the largest shares of the heat on this mesh of 375 wavevectors, each with its number of equivalent wavevectors, its frequency, speed and lifetime, and their joint share: branch 3 at q = (1/5, 0, 0), ×6, 23 cm⁻¹, 3.6 km/s, 7.1 ps, 7.4%; branch 2 at q = (1/5, 0, 0), ×6, 13 cm⁻¹, 2.1 km/s, 11 ps, 4.1%; branch 3 at q = (0, 0, 1/5), ×2, 10 cm⁻¹, 2.2 km/s, 44 ps, 4.0%; branch 1 at q = (1/5, 0, 0), ×6, 11 cm⁻¹, 1.6 km/s, 18 ps, 4.0%; branch 3 at q = (1/5, 0, 1/5), ×6, 24 cm⁻¹, 3.1 km/s, 5.8 ps, 3.8%; branch 3 at q = (0, 1/5, 1/5), ×6, 27 cm⁻¹, 3.4 km/s, 4.6 ps, 3.3%; branch 1 at q = (1/5, 0, 1/5), ×6, 12 cm⁻¹, 1.7 km/s, 16 ps, 2.9%; branch 1 at q = (0, 1/5, 1/5), ×6, 11 cm⁻¹, 1.5 km/s, 18 ps, 2.6%. The modes nearest Γ also stand for the longer waves that the mesh misses, so their shares, and those of the lowest frequencies, depend on the mesh. The four-phonon rates are sampled at random, so the lifetime and share of a mode that is scattered mostly that way can be far off.", "It would be 15% higher without four-phonon scattering, the same with one isotope of each element, and the same by relaxation times, which treat every collision as resisting the flow. Tunnelling between modes gives 42% of it, or 0.19 W/(m K), which is left out of the shares of the heat above. Our own correction for the longest sound waves, which phono3py's mesh samples poorly, gives 9% of the conductivity. In grains of 100 nm, whose walls scatter every phonon, it is 0.42 W/(m K), or 93% as much. That includes 0.19 W/(m K) of tunnelling, which was calculated again with the walls' scattering added to the modes' widths. Of the heat in those grains, tunnelling aside, half is carried below 26 cm⁻¹ and nine tenths below 74, and the lowest three branches carry 73%. With tunnelling, the conductivity within such a grain is 0.48 W/(m K) along a, 0.48 along b and 0.30 along c. Tunnelling isn't calculated again for the mean values without four-phonon scattering and with one isotope of each element, but is held at 0.19 W/(m K).", "By the fitted force constants, the lowest optical mode at Γ is 48 cm⁻¹, with 63% of its kinetic energy on Rb and 37% on Cl; and the lowest mode of the waves that double the cell, at q = (1/2, 0, 1/2), is 29 cm⁻¹, with 56% of its kinetic energy on Rb and 36% on Cl. Under 40 cm⁻¹ the fit can be off by tens of cm⁻¹, and can hide a weak instability. A mode can be low because its atoms are heavy, so these shares needn't show which atom is held most loosely.", "At 600 K its phonons are strongly damped. Heat then also shifts their frequencies, which is left out, and can change the value by a third or more.", "A separate calculation of its harmonic spectrum, by frozen waves, found no imaginary mode at its own wavevectors.", "The remaining notes are on the crystal's structure and ground state.", "An estimate puts this formula's other structure higher. It rests on a stored DFT result in the DFT code's r²SCAN+U, shifted by a fit to the scale of the DFT code's r²SCAN+U+rVV10. Only the shift depends on a structure that a learned potential relaxed.", "The magnetic order is undecided, since the lowest states are too close to rank with confidence. The spins lie 7.4 Å or more apart and hardly couple, so they would be paramagnetic at all but the lowest temperatures.", "The gap depends on the order: in r²SCAN+U+rVV10 and on the same k-points, another state, with opposed spins and no net moment, has a gap that is 0.09 eV wider."]}, "run_times": {"this_property": ["Drawing of randomly displaced supercells: 2 s on 4 vCPUs (Intel Xeon).", "r²SCAN+U+rVV10 single point, 74 runs (spin-polarised): from 10 s (60 atoms, 1 k-point) to 1.8 min (100 atoms, 4 k-points) on 16 vCPUs, summing to 48 min.", "PBEsol+U single point (20 atoms, 3×3×3 k-mesh, spin-polarised): 26 s on 4 vCPUs (Intel Xeon).", "PBEsol+U single point (20 atoms, 80 k-points, spin-polarised): 17 s on 16 vCPUs (Intel Xeon).", "PBEsol+U relaxation (20 atoms, 3×3×3 k-mesh, spin-polarised, 6 steps): 26 s on 16 vCPUs (Intel Xeon).", "PBEsol+U single point with band energies, 2 runs (20 atoms, 80 k-points, spin-polarised): 18 s (bands at 10 k-points) and 47 s (bands at 27 k-points) on 16 vCPUs (Intel Xeon).", "PBEsol+U DFPT permittivity and Born charges with their ground state (20 atoms, 32 k-points, further k-points of its own for the field's response, spin-polarised): 1.8 min on 16 vCPUs (Intel Xeon).", "phono3py and FourPhonon, phonon Boltzmann transport with three-phonon scattering and randomly sampled four-phonon processes, after a fit of force constants to given forces (20 atoms, 375 three-phonon q-points): 5.6 min on 16 vCPUs (AMD EPYC).", "Together these used 15 vCPU-hours."]}}